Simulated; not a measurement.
{"formula": "Sr2ZrPd3As4", "space_group": "P-4m2", "property": "electric field gradients and quadrupole couplings", "method": {"name": "r²SCAN", "program": "dft", "known_error": "In our tests on 74 crystals, 83 quadrupole couplings of various elements lay typically 10% from the measured ones, and within 25% four times in five, though small ones can be far off."}, "notes": ["The gradients are for atoms at rest. Vzz is the tensor's principal value of largest size. A coupling is the size of eQVzz/h, for the isotope's tabulated quadrupole moment Q (Stone, IAEA, INDC(NDS)-0833, 2021). A site's number counts its element's sites in the structure's order."], "caution": "Some of these results are doubtful; see the notes after them.", "structure": {"cell": {"a": 4.412, "c": 10.805}, "sites": [["Sr", "2g", 0, 0.5, 0.2747], ["Zr", "1a", 0, 0, 0], ["Pd", "1b", 0.5, 0.5, 0], ["Pd", "2g", 0, 0.5, 0.6176], ["As", "1c", 0.5, 0.5, 0.5], ["As", "1d", 0, 0, 0.5], ["As", "2g", 0, 0.5, 0.8587]], "relaxed_in": "r²SCAN", "starting_structure": "a calculated one from the Alexandria database"}, "values": {"sites": {"Sr": {"Vzz_1e21_V_per_m2": 0.89, "asymmetry": 0.06, "isotope": "87Sr", "quadrupole_coupling_size_MHz": 6.55, "highest_NQR_line_MHz": 1.09}, "Zr": {"Vzz_1e21_V_per_m2": 4.82, "asymmetry": 0.0, "isotope": "91Zr", "quadrupole_coupling_size_MHz": 20.5, "highest_NQR_line_MHz": 6.16}, "Pd1": {"Vzz_1e21_V_per_m2": null}, "Pd2": {"Vzz_1e21_V_per_m2": null}, "As1": {"Vzz_1e21_V_per_m2": -13.9, "asymmetry": 0.0, "Vzz_axis": "along c", "isotope": "75As", "quadrupole_coupling_size_MHz": 104, "highest_NQR_line_MHz": 52.2}, "As2": {"Vzz_1e21_V_per_m2": -16.1, "asymmetry": 0.0, "Vzz_axis": "along c", "isotope": "75As", "quadrupole_coupling_size_MHz": 121, "highest_NQR_line_MHz": 60.5}, "As3": {"Vzz_1e21_V_per_m2": -10.2, "asymmetry": 0.94, "Vzz_axis": "at right angles to c", "isotope": "75As", "quadrupole_coupling_size_MHz": 76.4, "highest_NQR_line_MHz": 43.4}}}, "ground_state": {"method": "r²SCAN", "program": "dft", "energy_above_hull_meV_per_atom": 70, "magnetic_order": "none"}, "notes_on_the_results": {"notes": ["In 10²¹ V/m², Vzz comes out as +3.5 (asymmetry 0.00) at Pd1 and −2.09 (asymmetry 0.47) at Pd2. That isn't given as a value, since it's what is left of large parts that cancel, on which our codes have disagreed.", "By Löwdin's projections, As1's p orbital along the axis of Vzz holds 1.33 electrons, and the two across it 1.10 each on average; As2's p orbital along the axis of Vzz holds 1.34 electrons, and the two across it 1.09 each on average; As3's p orbital along the axis of Vzz holds 1.33 electrons, and the two across it 1.27 each on average. These counts move charge from anions to cations, so they compare only between sites with like neighbours, and to about 0.03 electron. In our tests such counts followed large changes of a gradient, but not always those of about 10%.", "At Sr and Zr, a coarser mesh of k-points may change the gradient by up to a quarter, or by 0.04 × 10²¹ V/m² where it is small.", "Where the asymmetry is near 1, Vzz's sign and axis say little."]}, "run_times": {"this_property": ["r²SCAN single point with electric field gradients (10 atoms, 1,960 k-points): 29 s on 16 vCPUs (AMD EPYC).", "r²SCAN single point with electric field gradients (10 atoms, 864 k-points): 50 s on 4 vCPUs (AMD EPYC).", "r²SCAN single point (10 atoms, 432 k-points): 42 s on 4 vCPUs (AMD EPYC).", "Together these used 14 vCPU-minutes."]}}